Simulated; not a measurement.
{"formula": "NbMoGaC", "space_group": "P6_3mc", "property": "orbital make-up of the electronic states", "method": {"name": "r²SCAN, with Löwdin's projections of the states", "program": "our DFT code", "known_error": "In our tests on 61 crystals, our DFT code and VASP agreed within 0.05 eV on a centre and 1 point on a share nine times in ten, but another choice of orbitals often changes a share by 10 to 60% of itself, and typically moves a centre by 0.1 eV, or by 0.3 for an early metal's d and 0.7 for a metal's p."}, "notes": ["Our DFT code projects the states on free atoms' orbitals, made orthogonal by Löwdin's method, and our own script averages over energy, so counts and shares are approximate.", "A shell's centre is the mean energy of the middle 80% of its filled states, over all its element's atoms, and its marks are the means around their 10% and 90% points. Its count includes its share of the bonds, so a formally empty shell has one too.", "Energies are from the Fermi level, and states are counted down to −17 eV. A shell may have gaps between its marks, so its centre is a mean and needn't be a level. Weight in a distant band can pull a mark far out, and the centre too.", "Densities of states are of both spins, and are converged to about 5%, except beside narrow peaks and in dips. Those at the Fermi level are averaged over about 0.1 eV, so beside a steep edge they take in its tail.", "The rest of the states lies in shells that aren't named, such as most elements' outer s, or in no orbital, as between the atoms. Most metals' empty p shells aren't projected on, so their neighbours' counts and shares take in part of that weight."], "structure": {"cell": {"a": 3.118, "c": 13.154}, "sites": [["Nb", "2b", "1/3", "2/3", 0], ["Mo", "2b", "1/3", "2/3", 0.3215], ["Ga", "2b", "1/3", "2/3", 0.6646], ["C", "2a", 0, 0, 0.4061]], "relaxed_in": "r²SCAN", "starting_structure": "a calculated one from the Open Quantum Materials Database"}, "values": {"filled_shells": {"Nb 4d": {"electrons_per_atom": 4.1, "centre_eV": -3.48, "lower_mark_eV": null, "upper_mark_eV": -0.8}, "Mo 4d": {"electrons_per_atom": 5.1, "centre_eV": -3.5, "lower_mark_eV": -7.8, "upper_mark_eV": -0.7}, "Ga 4s": {"electrons_per_atom": 1.1, "centre_eV": -6.76, "lower_mark_eV": -9.1, "upper_mark_eV": -3.8}, "Ga 4p": {"electrons_per_atom": 2.1, "centre_eV": -3.34, "lower_mark_eV": -7.6, "upper_mark_eV": -1.4}, "C 2p": {"electrons_per_atom": 3.1, "centre_eV": -5.35, "lower_mark_eV": -6.6, "upper_mark_eV": -3.7}}, "states_at_the_fermi_level_per_eV_per_atom": 0.53, "mean_states_per_eV_per_atom_in_ranges_from_the_fermi_level": {"−1.5 to 0 eV": 0.38, "−0.3 to 0 eV": 0.41, "0 to 0.3 eV": 0.6, "0 to 1.5 eV": 0.67}, "shares_at_the_fermi_level_percent": {"Mo 4d": 44, "Nb 4d": 37, "Ga 4p": 8, "C 2p": 5, "Ga 4s": 4, "the rest": 2}, "states_at_the_fermi_level_per_eV_per_atom_of_its_element": {"Nb 4d": 0.78, "Mo 4d": 0.93, "Ga 4s": 0.075, "Ga 4p": 0.18, "C 2p": 0.11}}, "ground_state": {"method": "r²SCAN", "program": "our DFT code", "energy_above_hull_meV_per_atom": 52, "magnetic_order": "none"}, "notes_on_the_results": {"notes": ["Part of Nb 4d lies far down, among the s bands, which pull its lower mark down to −8.2 eV, so that isn't given as a value.", "Within 1.5 eV of the Fermi level the density of states, per eV and atom and averaged over about 0.1 eV, is highest (0.92) at +1.35 eV. Within 1.5 eV of the Fermi level it is lowest (0.27) at −1.40 eV."]}, "run_times": {"this_property": ["Our DFT code, r²SCAN single point with density of states (8 atoms, 507 k-points, 2,880-point k-mesh for the density of states): 25 s on 4 vCPUs (AMD EPYC)."]}}